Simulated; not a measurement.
{"molecule": "TiOCl2", "what": "How dichlorooxotitanium ionises, takes up an electron and breaks into ions, in the gas", "formula": "Cl2OTi", "about": "Each species is calculated as one molecule in vacuum, in its lowest form found. Molecules are chosen to fill series, and some have never been made.", "series": ["The ions of MOCl2, in the gas", "The ions of Ti(O)X2, in the gas", "The ions of TiOClₙ, in the gas", "Ions by the loss of O from MOCl2, in the gas", "Ions by the loss of O from Ti(O)X2, in the gas", "Ions by the loss of O from TiOClₙ, in the gas", "Ions by the loss of Cl from MOCl2, in the gas", "Ions by the loss of X from Ti(O)X2, in the gas"], "method": {"program": "PySCF 2.15.1, with density fitting. Our own code converges most of its orbitals, by direct minimisation, moves the atoms, and does some of its sums in a faster order.", "structures": "Relaxed in ωB97X-D3(BJ) and def2-TZVP (def2-SVP on C and H past 12 atoms), with core potentials beyond Kr, and with diffuse s and p functions for an anion. Differences of its forces gave the harmonic vibrations. Hirshfeld's charges and spins rest on spherical, spin-restricted Hartree–Fock atoms in their ground configurations, with fractional fillings.", "search": "A neutral's shapes, conformers and spins were searched with the learned potential OrbMol-v2, and then with DFT. Each ion was relaxed in its likely spins, first in def2-SVP, from the neutral's structure, from forms that the potential proposed and, with up to 8 atoms, from stretched and bent ones. It's the lowest form that any start reached, even if its bonds changed. Other isomers weren't searched for, and may lie lower.", "energies": "Differences of single points on those structures, with all electrons and scalar relativity (X2C), in x2c-TZVPPall with diffuse s, p and d functions (on H, x2c-TZVPall with a diffuse s). Each electronic state is the lowest found in ωB97X-D3(BJ), and the other methods start from it. Open shells are unrestricted, and so is a singlet where that was found to lower it. The main method is ωB97M-V, whose VV10 term is added after convergence, and B2GP-PLYP is a double hybrid. Each species has the spin that is lowest in ωB97M-V, unless all three other functionals put another lower. PBE0, and r²SCAN more so, tend to spread a hole or an extra electron too widely, which makes such ions too stable. An anion counts only if it holds its electron, in ωB97M-V and at its own structure, since the energy of one that doesn't depends on the basis.", "CCSD(T)": "On BHandHLYP's determinant of the same state, in x2c-QZVPPall with diffuse s to f functions (on H, x2c-TZVPPall with diffuse s and p). The empty orbitals are cut to the natural ones with fillings over about 10⁻⁴, and MP2 adds the rest. The valence is correlated, with the outer core of groups 1 to 12 and the filled d shell of groups 13 and 14. It isn't extrapolated to a complete basis.", "shared_terms": "Every method's value includes the same spin–orbit shift, from two-component X2C with Boettger's screening, in a split-valence basis, with 30% exact and 70% non-collinear Slater exchange, whose spin part is scaled where a transition metal's spin would otherwise change. In tests that scaling itself lowered a state by up to 0.14 eV (2% of an ionisation energy), and which states had it isn't recorded. The shift can also miss much of a degenerate level's lowering, which matters most in small radicals of heavy metals. Adiabatic values and thresholds are for 0 K, with the same unscaled zero-point energies. Vertical ones have none. An affinity is positive where the anion lies below the neutral.", "neutrals_whose_search_was_refined_in_PBE0-D3(BJ)_in_dft": ["TiCl2"]}, "checks_against_measurements": ["On 24 measured vertical ionisation energies of transition metals' compounds (d⁰ and d¹⁰ halides and oxides, metallocenes and two carbonyls), ωB97M-V is off by a mean of 0.22 eV (2.3%), which passes the limit of 5% that was set beforehand, as do its trends. It had no case like this one, so this counts as unchecked.", "On 23 measured adiabatic ionisation energies of transition metals' compounds (small oxides, carbonyls, Cp compounds and three monofluorides), ωB97M-V is off by a mean of 0.22 eV (2.9%), which passes the limit of 5% that was set beforehand, as do its trends. It had no case like this one, so this counts as unchecked.", "On 36 measured adiabatic electron affinities of transition metals' compounds (mostly oxides and carbonyls, with only two halides), ωB97M-V is off by a mean of 0.20 eV (9.8%), which passes the limit of 12% that was set beforehand, as do its trends. It had no case like this one, so this counts as unchecked.", "On 14 measured vertical detachment energies (two thirds of them of metal halides' closed-shell anions), ωB97M-V is off by a mean of 0.13 eV (2.7%), but that is too few to judge. It gave no value for 1 more. Its mean signed error is -2.0%, and its largest is 0.22 eV. Its differences between related molecules are 17% off, and 5 of the 5 that are clearly not zero have the right sign. The other methods' mean errors are PBE0-D3(BJ) 11.1% on 14, r²SCAN-D4 15.0% on 14, B2GP-PLYP-D3(BJ) 5.4% on 14, CCSD(T) 1.2% on 14.", "On 16 measured thresholds of dissociative ionisation (of halomethanes, three hydrides and three carbonyls), ωB97M-V is off by a mean of 0.25 eV (2.1%), which passes the limit of 3% that was set beforehand, as do its trends. It had no case like this one, so this counts as unchecked.", "Vertical affinities and the other thresholds have no check of their own."], "check_of_the_search": "120 of these molecules, of up to 25 atoms, were drawn at random and calculated again from other starts, with twice the search. Of 63 main-group ones, 59 kept their ionisation energies and adiabatic affinity within 0.05 eV (about 0.5% of an ionisation energy), and in 1 a value changed by over 0.2 eV or only one search found the ion. Of 57 with a transition metal, 54 kept their ionisation energies and adiabatic affinity within 0.05 eV (about 0.5% of an ionisation energy), and in none a value changed by over 0.2 eV or only one search found the ion.", "check_in_a_second_code": "Psi4 1.11 repeated ωB97M-V's single points for 56 small molecules drawn at random, from its own first guess and with no search for the electronic state. Of 99 adiabatic ionisation energies and affinities, 88 agree within 0.02 eV (about 0.2% of an ionisation energy, or 1% of an affinity), and 9 differ by over 0.1 eV. In 8 of those Psi4's total energies are the higher, as they would be if it stopped in a higher state. The median difference is 0.3 meV. ", "doubts": ["Some of these results are doubtful; see the notes after them."], "ionisation": {"vertical_ionisation_energy": {"eV": {"ωB97M-V": 11.83, "PBE0-D3(BJ)": 11.41, "r²SCAN-D4": 11.15, "B2GP-PLYP-D3(BJ)": 12.29, "CCSD(T)": 11.87}, "agreement": "They agree on its sign, and span 1.14 eV (10% of ωB97M-V's).", "of_which_eV": {"spin–orbit": 0.0}}, "adiabatic_ionisation_energy": {"eV": {"ωB97M-V": 11.12, "PBE0-D3(BJ)": 10.96, "r²SCAN-D4": 10.9, "B2GP-PLYP-D3(BJ)": 11.04, "CCSD(T)": 11.17}, "agreement": "They agree on its sign, and span 0.27 eV (2% of ωB97M-V's).", "of_which_eV": {"zero-point": 0.0, "spin–orbit": 0.0}}, "the_ion's_relaxation_from_the_neutral's_structure_in_ωB97M-V_eV": -0.72, "the_orbital_that_is_emptied_in_ωB97M-V": {"percent_on": {"Cl 3p": 79, "O 2p": 20}, "rms_radius_Å": 2.3, "without_that_electron_it_is_a": "doublet"}}, "attachment": {"vertical_electron_affinity": {"eV": {"ωB97M-V": 2.3, "PBE0-D3(BJ)": 2.25, "r²SCAN-D4": 2.14, "B2GP-PLYP-D3(BJ)": 1.97, "CCSD(T)": 2.08}, "agreement": "They agree on its sign, and span 0.33 eV (14% of ωB97M-V's).", "of_which_eV": {"spin–orbit": 0.0}}, "adiabatic_electron_affinity": {"eV": {"ωB97M-V": 2.63, "PBE0-D3(BJ)": 2.52, "r²SCAN-D4": 2.42, "B2GP-PLYP-D3(BJ)": 2.3, "CCSD(T)": 2.39}, "agreement": "They agree on its sign, and span 0.33 eV (13% of ωB97M-V's).", "of_which_eV": {"zero-point": 0.02, "spin–orbit": 0.0}}, "anion's_vertical_detachment_energy": {"eV": {"ωB97M-V": 2.95, "PBE0-D3(BJ)": 2.84, "r²SCAN-D4": 2.66, "B2GP-PLYP-D3(BJ)": 2.48, "CCSD(T)": 2.61}, "agreement": "They agree on its sign, and span 0.47 eV (16% of ωB97M-V's).", "of_which_eV": {"spin–orbit": 0.0}}, "the_ion's_relaxation_from_the_neutral's_structure_in_ωB97M-V_eV": -0.31, "the_extra_electron's_orbital_in_the_relaxed_anion_in_ωB97M-V": {"percent_on": {"Ti 3d": 78, "Ti 4s": 15}, "rms_radius_Å": 1.3, "without_that_electron_it_is_a": "singlet"}}, "breaking": {"a_threshold_is": "The least energy that an electron has to bring, for two parts at rest in their lowest forms. An ion can appear later than that, since no barrier or rate of breaking is calculated, and attachment happens only at the molecule's resonances, which aren't calculated either. A negative threshold means that the step gives out energy. To break a bond into neutrals or an ion pair, an electron usually has to excite the molecule first, which can take several eV more than the energy given. Only the breaks that are listed were calculated, and another, such as one within a ligand or the loss of H2 or HX, may need less.", "breaks": [{"parts": [{"species": "TiCl2", "name": "titanium dichloride", "spins": {"TiCl2": "triplet"}, "notes": ["Its ions weren't calculated here."]}, {"species": "O", "name": "oxygen atom", "spins": {"O": "triplet", "O⁺": "quartet", "O⁻": "doublet"}, "in_ωB97M-V_eV": {"adiabatic ionisation energy": 13.79, "adiabatic electron affinity": 1.47}}], "thresholds": [{"bond dissociation energy at 0 K": "TiOCl2 → TiCl2 + O", "eV": {"ωB97M-V": 6.27, "PBE0-D3(BJ)": 6.31, "r²SCAN-D4": 6.85, "B2GP-PLYP-D3(BJ)": 6.83, "CCSD(T)": 6.85}, "agreement": "They agree on its sign, and span 0.58 eV (9% of ωB97M-V's).", "of_which_eV": {"zero-point": -0.1, "spin–orbit": 0.0}}, {"dissociative ionisation": "e⁻ + TiOCl2 → TiCl2 + O⁺ + 2 e⁻", "eV": {"ωB97M-V": 20.06, "PBE0-D3(BJ)": 20.14, "r²SCAN-D4": 20.54, "B2GP-PLYP-D3(BJ)": 20.48, "CCSD(T)": 20.35}, "agreement": "They agree on its sign, and span 0.48 eV (2% of ωB97M-V's).", "of_which_eV": {"zero-point": -0.1, "spin–orbit": 0.0}, "dissociation_energy_of_TiOCl2⁺_into_these_in_ωB97M-V_eV": 8.94}, {"dissociative attachment": "e⁻ + TiOCl2 → TiCl2 + O⁻", "eV": {"ωB97M-V": 4.8, "PBE0-D3(BJ)": 4.95, "r²SCAN-D4": 5.36, "B2GP-PLYP-D3(BJ)": 5.46, "CCSD(T)": 5.45}, "agreement": "They agree on its sign, and span 0.66 eV (14% of ωB97M-V's).", "of_which_eV": {"zero-point": -0.1, "spin–orbit": 0.0}, "dissociation_energy_of_TiOCl2⁻_into_these_in_ωB97M-V_eV": 7.43}]}, {"parts": [{"species": "TiOCl", "name": "chlorooxotitanium", "spins": {"TiOCl": "doublet", "TiOCl⁺": "singlet", "TiOCl⁻": "triplet"}, "in_ωB97M-V_eV": {"adiabatic ionisation energy": 8.17, "adiabatic electron affinity": 1.43}}, {"species": "Cl", "name": "chlorine atom", "spins": {"Cl": "doublet", "Cl⁺": "triplet", "Cl⁻": "singlet"}, "in_ωB97M-V_eV": {"adiabatic ionisation energy": 12.99, "adiabatic electron affinity": 3.59}}], "thresholds": [{"bond dissociation energy at 0 K": "TiOCl2 → TiOCl + Cl", "eV": {"ωB97M-V": 4.41, "PBE0-D3(BJ)": 4.51, "r²SCAN-D4": 4.77, "B2GP-PLYP-D3(BJ)": 4.73, "CCSD(T)": 4.77}, "agreement": "They agree on its sign, and span 0.36 eV (8% of ωB97M-V's).", "of_which_eV": {"zero-point": -0.05, "spin–orbit": -0.04}}, {"dissociative ionisation": "e⁻ + TiOCl2 → TiOCl⁺ + Cl + 2 e⁻", "eV": {"ωB97M-V": 12.58, "PBE0-D3(BJ)": 12.56, "r²SCAN-D4": 12.6, "B2GP-PLYP-D3(BJ)": 12.51, "CCSD(T)": 12.6}, "agreement": "They agree on its sign, and span 0.09 eV (1% of ωB97M-V's).", "of_which_eV": {"zero-point": -0.03, "spin–orbit": -0.04}, "dissociation_energy_of_TiOCl2⁺_into_these_in_ωB97M-V_eV": 1.46}, {"dissociative ionisation": "e⁻ + TiOCl2 → TiOCl + Cl⁺ + 2 e⁻", "eV": {"ωB97M-V": 17.4, "PBE0-D3(BJ)": 17.48, "r²SCAN-D4": 17.8, "B2GP-PLYP-D3(BJ)": 17.62, "CCSD(T)": 17.67}, "agreement": "They agree on its sign, and span 0.40 eV (2% of ωB97M-V's).", "of_which_eV": {"zero-point": -0.05, "spin–orbit": -0.01}, "dissociation_energy_of_TiOCl2⁺_into_these_in_ωB97M-V_eV": 6.28}, {"dissociative attachment": "e⁻ + TiOCl2 → TiOCl⁻ + Cl", "eV": {"ωB97M-V": 2.98, "PBE0-D3(BJ)": 2.95, "r²SCAN-D4": 3.15, "B2GP-PLYP-D3(BJ)": 3.28, "CCSD(T)": 3.23}, "agreement": "They agree on its sign, and span 0.33 eV (11% of ωB97M-V's).", "of_which_eV": {"zero-point": -0.06, "spin–orbit": -0.04}, "dissociation_energy_of_TiOCl2⁻_into_these_in_ωB97M-V_eV": 5.61}, {"dissociative attachment": "e⁻ + TiOCl2 → TiOCl + Cl⁻", "eV": {"ωB97M-V": 0.82, "PBE0-D3(BJ)": 0.99, "r²SCAN-D4": 1.2, "B2GP-PLYP-D3(BJ)": 1.23, "CCSD(T)": 1.25}, "agreement": "They agree on its sign, and span 0.43 eV (52% of ωB97M-V's).", "of_which_eV": {"zero-point": -0.05, "spin–orbit": 0.0}, "dissociation_energy_of_TiOCl2⁻_into_these_in_ωB97M-V_eV": 3.45}, {"ion pair": "e⁻ + TiOCl2 → TiOCl⁺ + Cl⁻ + e⁻", "eV": {"ωB97M-V": 8.99, "PBE0-D3(BJ)": 9.05, "r²SCAN-D4": 9.03, "B2GP-PLYP-D3(BJ)": 9.0, "CCSD(T)": 9.08}, "agreement": "They agree on its sign, and span 0.09 eV (1% of ωB97M-V's).", "of_which_eV": {"zero-point": -0.03, "spin–orbit": 0.0}}]}], "notes": ["Some or all of the channels that give an ion of TiCl2 are missing here, and they may need much less than those given."]}, "structures": [{"species": "TiOCl2", "spin": "singlet", "starts_relaxed": {"by the learned potential": 16, "by DFT": 5}, "in_ωB97X-D3(BJ)": {"parts": [{"part": "Ti", "count": 1, "Hirshfeld_charge_e": 0.73}, {"part": "O", "count": 1, "distances_Å": {"Ti–O": 1.576}, "Hirshfeld_charge_e": -0.34}, {"part": "Cl", "count": 2, "distances_Å": {"Ti–Cl": 2.22}, "Hirshfeld_charge_e": -0.19}], "angles_degrees": {"Cl–Ti–Cl": [128], "Cl–Ti–O": [116]}, "zero_point_energy_eV": 0.153, "harmonic_wavenumbers_cm⁻¹": "58 117 224 402 535 1140", "atoms_Å": "Ti 0.000 0.000 0.000; O -0.345 0.680 -1.379; Cl -1.621 -0.002 1.516; Cl 2.075 -0.759 0.214"}}, {"species": "TiOCl2⁺", "spin": "doublet", "⟨S²⟩_in_ωB97M-V": 0.76, "starts_relaxed": {"by the learned potential": 20, "by DFT": 9}, "in_ωB97X-D3(BJ)": {"parts": [{"part": "Ti", "count": 1, "Hirshfeld_charge_e": 0.97, "Hirshfeld_spin": 0.0}, {"part": "O", "count": 1, "distances_Å": {"Ti–O": 1.546}, "Hirshfeld_charge_e": -0.23, "Hirshfeld_spin": 0.0}, {"part": "Cl", "count": 2, "distances_Å": {"Ti–Cl": 2.273}, "Hirshfeld_charge_e": 0.13, "Hirshfeld_spin": 0.5}], "angles_degrees": {"Cl–Ti–Cl": [71], "Cl–Ti–O": [112]}, "zero_point_energy_eV": 0.157, "harmonic_wavenumbers_cm⁻¹": "161 186 208 327 453 1196", "atoms_Å": "Ti 0.000 0.000 0.000; O -0.039 1.270 -0.880; Cl -0.471 0.474 2.173; Cl 1.919 -0.121 1.214"}}, {"species": "TiOCl2⁻", "spin": "doublet", "⟨S²⟩_in_ωB97M-V": 0.75, "starts_relaxed": {"by the learned potential": 20, "by DFT": 8}, "in_ωB97X-D3(BJ)": {"parts": [{"part": "Ti", "count": 1, "Hirshfeld_charge_e": 0.29, "Hirshfeld_spin": 1.0}, {"part": "O", "count": 1, "distances_Å": {"Ti–O": 1.636}, "Hirshfeld_charge_e": -0.53, "Hirshfeld_spin": -0.03}, {"part": "Cl", "count": 2, "distances_Å": {"Ti–Cl": 2.35}, "Hirshfeld_charge_e": -0.38, "Hirshfeld_spin": 0.01}], "angles_degrees": {"Cl–Ti–Cl": [121], "Cl–Ti–O": [119]}, "zero_point_energy_eV": 0.133, "harmonic_wavenumbers_cm⁻¹": "99 116 190 307 412 1014", "atoms_Å": "Ti 0.000 0.000 0.000; O -0.407 0.627 -1.455; Cl -1.584 0.000 1.735; Cl 2.166 -0.851 0.323"}}], "notes_on_the_results": {"doubts": ["ωB97M-V is 0.65 eV from CCSD(T) for e⁻ + TiOCl2 → TiCl2 + O⁻ (and over 0.35 eV for 3 more thresholds), so the main value is unsure.", "CCSD(T) is unsure, since its triples move it by 1.15 eV for e⁻ + TiOCl2 → TiCl2 + O⁺ + 2 e⁻ (and over 0.6 eV for 2 more thresholds)."]}, "run_times": ["search over shapes, conformers and spins, with the learned potential OrbMol-v2, 2 runs (3 to 4 atoms): 11 to 13 s each on 4 vCPUs (AMD EPYC).", "ωB97X-D3(BJ) relaxations of a neutral species, with its vibrations, and its single points in four functionals and with spin–orbit coupling, and its ions at that structure, its Hartree–Fock orbitals and its dipole in small fields, in PySCF, 4 runs (1 to 4 atoms): 20 to 356 s each on 4 vCPUs (AMD EPYC).", "CCSD(T) in a quadruple-zeta basis, in PySCF, 10 runs (3 to 4 atoms): 30 to 703 s each on 8 vCPUs (AMD EPYC, Intel Xeon).", "search over the ions' shapes, conformers and spins, with the learned potential OrbMol-v2, 2 runs (3 to 4 atoms): 16 to 18 s each on 4 vCPUs (AMD EPYC, Intel Xeon).", "ωB97X-D3(BJ) relaxations of a cation, with its vibrations, and its single points in four functionals and with spin–orbit coupling, in PySCF, 4 runs (1 to 4 atoms): 7 to 463 s each on 4 vCPUs (AMD EPYC).", "ωB97X-D3(BJ) relaxations of an anion, with its vibrations, and its single points in four functionals and with spin–orbit coupling, in PySCF, 4 runs (1 to 4 atoms): 10 to 534 s each on 4 vCPUs (AMD EPYC, Intel Xeon).", "ωB97X-D3(BJ) relaxations of a neutral species, with its vibrations, and its single points in four functionals and with spin–orbit coupling, in PySCF (3 atoms): 227 s on 4 vCPUs (AMD EPYC).", "CCSD(T) in a quadruple-zeta basis, in PySCF, 6 runs (1 atoms): 5 to 10 s each on 4 vCPUs (AMD EPYC)."]}